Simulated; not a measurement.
{"formula": "SrCu3Si", "space_group": "P4/nmm", "property": "electron–phonon coupling and superconductivity", "method": {"name": "An attempt at harmonic phonons and their coupling to the electrons by linear response in r²SCAN, without spin–orbit coupling", "program": "dft", "known_error": "In our tests, several metals that have been made had an imaginary phonon in PBEsol, and of the 48 that didn't, three had one in r²SCAN."}, "values": {"electron_phonon_coupling_lambda": null, "superconducting_temperature_K": null}, "structure": {"origin_choice": 2, "cell": {"a": 5.948, "c": 4.95}, "sites": [["Sr", "2a", 0.75, 0.25, 0], ["Cu", "2c", 0.25, 0.25, 0.2185], ["Cu", "4e", 0, 0, 0.5], ["Si", "2c", 0.25, 0.25, 0.7263]], "relaxed_in": "r²SCAN", "starting_structure": "a calculated one, made by putting other elements into a structure from the Materials Project or the Crystallography Open Database and relaxing it with the learned potential PET-OMat"}, "ground_state": {"method": "r²SCAN", "program": "dft", "energy_above_hull_meV_per_atom": 57, "magnetic_order": "none"}, "notes_on_the_results": {"notes": ["No value is given. In r²SCAN it has an imaginary harmonic phonon, of 8.6i meV at q = (0, 0, 0.5) in the reciprocal axes of the cell that is given. The crystal may distort, or be held by its atoms' own motion, or the functional may be wrong. In that phonon, Cu has 87% of the atoms' mean square displacement and Sr 13%. That displacement is 87% in the plane of a and b and 13% along c. Of the mean square motion between Cu and its nearest neighbours (Si and Cu), nearly all is across the bonds."]}, "run_times": {"this_property": ["r²SCAN single point, 2 runs (10 atoms): 7 s (48 k-points) and 37 s (490 k-points) on 4 vCPUs (Intel Xeon).", "r²SCAN relaxation (10 atoms, 250 k-points, 4 steps): 7 s on 16 vCPUs (Intel Xeon).", "r²SCAN DFPT electron–phonon coupling with its ground state, Boltzmann resistivity and Eliashberg equations, stopped early after an imaginary phonon (10 atoms, 216 k-points, 8-point q-mesh): 2.4 min on 60 vCPUs (Intel Xeon).", "Together these used 2.5 vCPU-hours."]}}